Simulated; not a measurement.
{"formula": "SnF2", "space_group": "P2_12_12_1", "property": "Raman spectrum", "method": {"name": "harmonic modes at Γ, from force constants, Born charges and Raman tensors by perturbation theory in r²SCAN, with Placzek's formula for a powder's areas at 532 nm and 300 K, off resonance", "program": "The DFT code, with our own scripts for the modes, their symmetries and their areas", "known_error": "In our tests on 40 insulators, half of 110 measured Raman lines were met within 1.4%, and nine in ten within 7%; the line of largest area was the one that is measured strongest in 8 of 10 crystals (whose spectra we took from memory), and no efficiency was set against a measured one."}, "notes": ["Strongest means of largest area. Widths aren't calculated, and a narrow line may stand taller.", "Only a few kinds of bond are examined in naming a mode's motion, so it may also stretch others.", "Wavevectors q are in the reciprocal axes of the conventional cell.", "The values leave out spin–orbit coupling.", "The remaining notes are on the crystal's structure and ground state.", "A real form can lie above another if it is made at high pressure or temperature. DFT can also misrank two forms, as r²SCAN puts rutile above anatase, and hcp Co above bcc.", "The gap of a halide in r²SCAN is typically 25 to 35% too narrow, by our tests."], "caution": "Some of these results are doubtful; see the notes after them.", "structure": {"cell": {"a": 4.943, "b": 5.164, "c": 8.584}, "sites": [["Sn", "4a", 0.2446, -0.0005, 0.3773], ["F", "4a", 0.0437, 0.6252, 0.4698], ["F", "4a", 0.1039, 0.2637, 0.7159]], "relaxed_in": "r²SCAN", "starting_structure": "a calculated one from the Materials Project"}, "values": {"lines_allowed_by_symmetry": 33, "strongest_line_cm-1": 371, "strongest_line_percent_of_area": 28, "strongest_line_efficiency_1e-9_per_cm_per_sr": 94, "total_efficiency_1e-9_per_cm_per_sr": 330, "lines": [{"frequency_cm-1": 37, "symmetry": "A", "area_percent_of_strongest": null, "kinetic_energy_and_motion": "Sn 58%, F 42%"}, {"frequency_cm-1": 43, "symmetry": "B1", "area_percent_of_strongest": null, "kinetic_energy_and_motion": "Sn 62%, F 38%"}, {"frequency_cm-1": 43, "symmetry": "B2", "area_percent_of_strongest": null, "kinetic_energy_and_motion": "F 88%"}, {"frequency_cm-1": 46, "symmetry": "B3", "area_percent_of_strongest": null, "kinetic_energy_and_motion": "F 90%"}, {"frequency_cm-1": 73, "symmetry": "A", "area_percent_of_strongest": 82, "kinetic_energy_and_motion": "F 58%, Sn 42%"}, {"frequency_cm-1": 86, "symmetry": "A", "area_percent_of_strongest": "<1", "kinetic_energy_and_motion": "F 50%, Sn 50%"}, {"frequency_cm-1": 93, "symmetry": "B1", "area_percent_of_strongest": 79, "kinetic_energy_and_motion": "Sn 84%, F 16%"}, {"frequency_cm-1": 95, "symmetry": "A", "area_percent_of_strongest": "<1", "kinetic_energy_and_motion": "F 62%, Sn 38%"}, {"frequency_cm-1": 95, "symmetry": "B3", "area_percent_of_strongest": 16, "kinetic_energy_and_motion": "Sn 80%, F 20%"}, {"frequency_cm-1": 98, "symmetry": "B2", "area_percent_of_strongest": 18, "kinetic_energy_and_motion": "Sn 75%, F 25%"}, {"frequency_cm-1": 120, "symmetry": "B2", "area_percent_of_strongest": 1, "kinetic_energy_and_motion": "Sn 55%, F 45%"}, {"frequency_cm-1": 124, "symmetry": "A", "area_percent_of_strongest": 25, "kinetic_energy_and_motion": "F 55%, Sn 45%; stretches Sn–F"}, {"frequency_cm-1": 129, "symmetry": "B3", "area_percent_of_strongest": 1, "kinetic_energy_and_motion": "Sn 66%, F 34%"}, {"frequency_cm-1": 142, "symmetry": "B1", "area_percent_of_strongest": "<1", "kinetic_energy_and_motion": "F 59%, Sn 41%"}, {"frequency_cm-1": 159, "symmetry": "A", "area_percent_of_strongest": 5, "kinetic_energy_and_motion": "F 63%, Sn 37%"}, {"frequency_cm-1": 165, "symmetry": "B2", "area_percent_of_strongest": "<1", "kinetic_energy_and_motion": "F 96%"}, {"frequency_cm-1": 169, "symmetry": "B3", "area_percent_of_strongest": "<1", "kinetic_energy_and_motion": "F 92%"}, {"frequency_cm-1": 179, "symmetry": "B2", "area_percent_of_strongest": "<1", "kinetic_energy_and_motion": "F 59%, Sn 41%"}, {"frequency_cm-1": 184, "symmetry": "B3", "area_percent_of_strongest": "<1", "kinetic_energy_and_motion": "F 80%, Sn 20%"}, {"frequency_cm-1": 192, "symmetry": "B1", "area_percent_of_strongest": "<1", "kinetic_energy_and_motion": "F 90%; stretches Sn–F"}, {"frequency_cm-1": 193, "symmetry": "B1", "area_percent_of_strongest": "<1", "kinetic_energy_and_motion": "F 100%"}, {"frequency_cm-1": 212, "symmetry": "B3", "area_percent_of_strongest": "<1", "kinetic_energy_and_motion": "F 83%, Sn 17%"}, {"frequency_cm-1": 213, "symmetry": "B1", "area_percent_of_strongest": "<1", "kinetic_energy_and_motion": "F 94%"}, {"frequency_cm-1": 215, "symmetry": "B2", "area_percent_of_strongest": "<1", "kinetic_energy_and_motion": "F 86%"}, {"frequency_cm-1": 217, "symmetry": "A", "area_percent_of_strongest": 4, "kinetic_energy_and_motion": "F 93%"}, {"frequency_cm-1": 341, "symmetry": "A", "area_percent_of_strongest": 2, "kinetic_energy_and_motion": "F 87%; stretches Sn–F"}, {"frequency_cm-1": 350, "symmetry": "B1", "area_percent_of_strongest": 1, "kinetic_energy_and_motion": "F 89%; stretches Sn–F"}, {"frequency_cm-1": 369, "symmetry": "B3", "area_percent_of_strongest": 3, "kinetic_energy_and_motion": "F 87%; stretches Sn–F"}, {"frequency_cm-1": 369, "symmetry": "B2", "area_percent_of_strongest": 3, "kinetic_energy_and_motion": "F 88%; stretches Sn–F"}, {"frequency_cm-1": 371, "symmetry": "A", "area_percent_of_strongest": 100, "kinetic_energy_and_motion": "F 89%; stretches Sn–F"}, {"frequency_cm-1": 446, "symmetry": "B1", "area_percent_of_strongest": 1, "kinetic_energy_and_motion": "F 90%; stretches Sn–F"}, {"frequency_cm-1": 446, "symmetry": "B2", "area_percent_of_strongest": 4, "kinetic_energy_and_motion": "F 89%; stretches Sn–F"}, {"frequency_cm-1": 454, "symmetry": "B3", "area_percent_of_strongest": 4, "kinetic_energy_and_motion": "F 89%; stretches Sn–F"}], "optical_modes_by_where_symmetry_allows_them": {"Raman": "9A", "Raman and infrared": "8B1 + 8B2 + 8B3"}, "mean_electronic_permittivity": 3.24}, "ground_state": {"method": "r²SCAN", "program": "dft", "energy_above_hull_meV_per_atom": 8, "magnetic_order": "none"}, "notes_on_the_results": {"notes": ["Its lines under 50 cm⁻¹ aren't counted among the strongest, in the shares or in the efficiencies. They lie close to the laser's own line, and their areas go nearly as the inverse square of an unsure frequency. As calculated, and in percent of the strongest line above 50 cm⁻¹, those areas are 16 at 37, 4 at 43, 6 at 43 and 7 at 46 cm⁻¹.", "The line at 73 cm⁻¹ is 82% as strong as the strongest, so a small error could make them change places.", "In the vibration at 371 cm⁻¹, with the largest move of an atom taken as 0.1 Å, the first-order changes of length include −0.08 to +0.11 Å for Sn–F (2.08 to 2.31 Å long, and changing most at 2.08).", "For the three strongest lines above 50 cm⁻¹, the sites with at least 15% of the kinetic energy are: F1 (47%) and F2 (43%) in the A line at 371 cm⁻¹; Sn (42%), F2 (38%) and F1 (21%) in the A line at 73 cm⁻¹; Sn (84%) in the B1 line at 93 cm⁻¹. An element's sites are numbered in the structure's order.", "Polar modes are given at their transverse frequencies, with only the Raman area that is scattered within about 15 cm⁻¹ of those. Their longitudinal and oblique waves scatter at other frequencies, up to 511 cm⁻¹, and are left out of the lines, the total and the shares.", "Its harmonic spectrum, by frozen waves, leaves it unsettled whether any mode is imaginary. The lowest came out at 7i cm⁻¹ at q = (0, 0, 1/3).", "The remaining notes are on the crystal's structure and ground state.", "The crystal lies 8 meV per atom above another structure of this formula, one from our own calculations in space group Pbcn."]}, "run_times": {"this_property": ["r²SCAN DFPT Γ-point phonons, permittivity and Born charges with their ground state (12 atoms, 48 k-points, further k-points of its own for the field's response): 34 s on 16 vCPUs (AMD EPYC).", "r²SCAN DFPT Raman tensors and χ⁽²⁾ with their ground state (12 atoms, 24 k-points, 60-point k-mesh for the density and further k-points of its own for the field's response): 43 s on 16 vCPUs (AMD EPYC).", "Together these used 21 vCPU-minutes."]}}